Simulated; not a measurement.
{"formula": "LaCuOS", "space_group": "P4/nmm", "property": "point defect", "of": {"defect": "N on O's site"}, "method": {"name": "r²SCAN supercell at one k-point, searched from several starting structures in PBEsol, relaxed in VASP, given its energies by single points in our DFT code, corrected for its size, and set against HSE06's band edges", "program": "VASP 6.6.1 for the supercells' structures, with our DFT code for their energies, our DFT code for the band edges and the permittivity, and pydefect 0.10.1 for the correction", "known_error": "Twenty-four acceptors' levels were 0.26 eV from measured ones on average, and mostly too deep; formation energies were 0.5 eV off for Schottky and Frenkel pairs, nearly all in halides, and a like calculation of neutral oxygen vacancies was 0.8 eV off. All those tests but the oxygen vacancies' had VASP's energies for the supercells, and not our DFT code's. The cells weren't relaxed again in our DFT code, which would usually change the energies only slightly."}, "notes": ["Charges from +1 to −1 were calculated, in a supercell of 64 atoms whose images lie 11.3 Å apart. There, at one mean-value k-point, away from Γ, VASP relaxed nine defect structures with PBEsol, and then, with r²SCAN, the best at each charge that the defect held. A relaxation stops, often at its first step in the second functional, once it is predicted to gain under 4 meV more in the first or 8 meV in the second, and that gain is counted. One that runs out of steps may have up to 50 meV left. The size correction (after Kumagai and Oba) uses a static permittivity of 17 to 23 by axis.", "N₂ and O₂ are taken as no richer than at 1000 K and 1 bar, and all else is at 0 K.", "The remaining notes are on the crystal's structure and ground state.", "r²SCAN puts Cu's and Ag's filled d levels too high, so such a compound's gap is typically 0.6 to 1.1 eV too narrow, and can close."], "caution": "Some of these results are doubtful; see the notes after them.", "structure": {"origin_choice": 2, "cell": {"a": 3.98, "c": 8.536}, "sites": [["La", "2c", 0.25, 0.25, 0.3515], ["Cu", "2a", 0.75, 0.25, 0], ["O", "2b", 0.75, 0.25, 0.5], ["S", "2c", 0.25, 0.25, 0.8419]], "relaxed_in": "r²SCAN", "starting_structure": "a measured one from the Crystallography Open Database"}, "values": {"host_band_gap_eV": 2.89, "stable_charges": null, "transition_levels": [{"charges": "0/-1", "above_valence_band_eV": null, "below_conduction_band_eV": null}], "formation_energy_with_fermi_level_at_valence_band_top_eV": {"+1": null, "0": 3.75, "-1": 3.79}, "formation_energy_with_fermi_level_in_mid_gap_eV": 2.34, "growth_for_these_energies": {"favours_the_defect": "most", "chemical_potentials_from_elements_at_0_K_eV": {"N": -1.03, "O": -3.02}, "in_equilibrium_with": ["elemental Cu", "N₂ gas at 1000 K and 1 bar", "solid La₃CuO₂S₃ from the Materials Project"]}}, "ground_state": {"method": "r²SCAN", "program": "our DFT code", "energy_above_hull_meV_per_atom": 0, "magnetic_order": "none"}, "notes_on_the_results": {"notes": ["Aligned by the mean electrostatic potential, HSE06's valence-band top lies 0.67 eV below r²SCAN's, and its conduction-band bottom 0.27 eV above r²SCAN's, whose gap is 1.96 eV with the supercell's settings. Unless it is said below, a deep level stays put while those edges move, so its depth changes by that edge's shift.", "The formation energies and levels are from single points in our DFT code with r²SCAN, at the same k-point, on the structures that VASP relaxed: the perfect cell's and the defect's at charges of +1 and −1. The elements' energies are our DFT code's too, as the chemical potentials are. The structures, the spins, the orbitals that decide which states count and the band masses are VASP's. So are r²SCAN's own gap and band edges above.", "It isn't known whether the defect can turn positive.", "At a charge of −1, it has 4 La at 2.31 Å and 4 O at 2.86 Å, where O had 4 La at 2.36 Å and 4 O at 2.81 Å.", "At a charge of +1 it or the atoms near it can rearrange, but the best such structure that was found didn't come out stable: it has 3 O at 1.53 to 2.91 Å and 2 La at 2.39 Å, where O had 4 La at 2.36 Å and 4 O at 2.81 Å (of which 2 La are now 2.62 Å away and 1 O is now 3.22 Å away), and lies 0.5 Å off the site, and one O atom has moved 0.8 Å towards the defect's site.", "Much of the conduction-band bottom lies on La, whose 4f levels r²SCAN misplaces, so the defect's levels are less sure than usual.", "Only the nearest neighbours are listed, so longer bonds may be left out. HSE06 often makes so wide a gap too narrow, by a few tenths of an eV or, in the widest, by over 2 eV, so levels may lie further from one edge or both than is given, and one just inside the true gap may be missed. The edges' error also passes into the formation energies of charged states, and of those with a shallow or localised carrier.", "With two or more holes, this defect may have a lower structure than the search found, since the atoms around it can then bond or move in more ways than were tried. So the values that this is likeliest to change aren't given, and the others are for the structures that were found."]}, "run_times": {"this_property": ["Our DFT code, r²SCAN single point (8 atoms, 64 k-points): 6 s on 4 vCPUs (AMD EPYC).", "Our DFT code, HSE06 single point (8 atoms, 64 k-points): 16 s on 16 vCPUs (AMD EPYC).", "Our DFT code, r²SCAN single point with band energies (8 atoms, 128 k-points, bands at 4 k-points): 6 s on 4 vCPUs (AMD EPYC).", "Our DFT code, r²SCAN DFPT Γ-point phonons, permittivity and Born charges with their ground state (8 atoms, 100 k-points, further k-points of its own for the field's response): 33 s on 16 vCPUs (AMD EPYC).", "pydefect, finite-size charge corrections, 9 runs: 2 to 4 s each on 4 vCPUs (AMD EPYC), summing to 25 s.", "Our DFT code, r²SCAN single point, 3 runs (64 atoms, 1 k-point): from 33 s (charged cell) to 1.9 min on 4 vCPUs (Intel Xeon), summing to 3.4 min.", "Its runs, timed or not, include those on the perfect crystal, and any on an element, but not those behind its hull of competing phases."]}}